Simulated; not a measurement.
{"material": "amorphous SiO₂/largely crystalline HfO₂ with an oxide layer of 75% Ta and 25% Pm", "family": "dipole layers between amorphous silica and largely crystalline hafnia", "design": {"dopant": "Pm", "codopant": "Ta", "share": 75}, "added_cations_1e14_per_cm2": {"Pm": 1.81, "Ta": 5.44}, "method": "Learned potentials made this structure. NEP89 quenched the two films, and PET-MAD relaxed them, and then, with every mass set to 25 u, melted the middle of the stack at 5000 K, held it at 3200 K for 4.5 ps, cooled it to 1400 K in 9 ps and then to 100 K, and relaxed it. r²SCAN in our DFT code at 500 eV (PAW, Γ point, dipole correction) then relaxed it for up to 12 steps, towards 0.12 eV/Å. Atoms tagged 0 stayed where the potentials put them, and those tagged 2 moved as one body. The undoped stacks' and crystalline oxides' values were calculated beforehand in our DFT code, with the same PAW files. A threshold shift is the vacuum step of a blank, which is the same stack with a layer of HfO₂, less this stack's. The learned potential is poor for open 4f shells, so it melted La in place of Pm, and only the DFT relaxation tells the two apart. There Pm is trivalent, with its 4f electrons held in the core, so their levels are left out of the gap.", "check_against_measurements": "This method missed its check: for six elements, differences between mean shifts were 0.32 V off, where 0.25 was allowed and predicting no change gives 0.44. That supports a large change's direction, and not its size. The other quantities are unchecked. No measured shift was compared for Pm.", "limits": "There is no silicon channel, gate metal or fixed charge, and the layer was put at the interface by hand. The potentials have no explicit long-range electrostatics. PET-MAD's energies favour large dipoles more than r²SCAN's do, so it probably exaggerates differences between layers. The slab's free faces can set its gap. The melt's height is fixed by an assumed volume for each oxide, which the added thickness mostly repeats.", "note": "This is one small glass. Its step scatters from glass to glass by 0.6 to 1.2 V, depending on the layer, so only the mean of many is a prediction. A state's shares are as our DFT code divides it among the atoms, and another division would give other shares.", "caution": "Some of these results are doubtful; see the notes after them.", "zero_of_the_shifts": "The blank only adds HfO₂ to HfO₂, which should shift nothing, yet its vacuum step lies 0.26 ± 0.05 V from that of the stack with no layer, for an unknown cause. So the zero of these shifts is unsure by about that much, and those from the blank were mostly more negative than the measured ones. This layer's mean shift is negative from the blank and positive from the stack with no layer, so the calculation doesn't show which way it moves a threshold.", "threshold_shift_of_all_cells_V": {"mean": -0.23, "standard_error": 0.068, "cells": 128, "mean_from_the_stack_with_no_layer": 0.035}, "r2SCAN": {"vacuum_step_hafnia_less_silica_eV": -0.777, "slab_gap_eV": 3.701, "highest_filled_state_shares": {"Si": 0.0, "O": 0.95, "Hf": 0.05, "Ta": 0.0, "Pm": 0.0}, "lowest_empty_state_shares": {"Si": 0.01, "O": 0.35, "Hf": 0.05, "Ta": 0.59, "Pm": 0.0}, "threshold_shift_V": -1.064, "largest_force_left_eV_per_angstrom": 0.066, "dopants": {"Pm": {"effective_coordination_number": 5.95, "oxygen_bond_angstrom": 2.408, "share_of_its_oxygens_on_Si": 0.45, "share_of_its_oxygens_on_Hf": 0.55}, "Ta": {"effective_coordination_number": 5.02, "oxygen_bond_angstrom": 1.947, "share_of_its_oxygens_on_Si": 0.3, "share_of_its_oxygens_on_Hf": 0.41}}, "Si_O_Si_bridges": 42, "oxygens_on_one_Si": 12, "O_O_bonds": 0}, "structure_from_the_learned_potentials": {"cell_angstrom": [10.5, 10.5, 30.0], "elements": "Si O O O O Si Si O O O Si O Si O O Si Si O Si Si O O O O O O O Si O O Si O O O O O O O Si O Si Si O O Si O Si O O O O Si O O O O Si O O O Si O O Si O O Si O O Si Si Si O O O O Hf O O Hf Hf O O O O O Hf O O O O O Hf O O O Hf O O O O O O Hf O O Hf Hf Hf O O O O O Hf O O Hf Hf Hf O O Hf O O Hf O O O O Hf Hf O O Hf O Hf O Hf Hf O Hf Hf O O Ta O Pm O Ta O O Ta Ta O O Pm O O O O O O Ta O Ta O O O O", "tags": "11111010010010001101010101001101001111001001101010010010000111100101101111211121121112111212112221221111212212122111111222222121212211222212222211111111111111111111111111", "positions_angstrom": [[6.717, 3.028, 12.293], [7.219, 6.949, 12.663], [4.382, 7.272, 12.287], [1.095, 9.979, 12.372], [7.021, 4.336, 13.157], [1.683, 9.349, 6.05], [9.178, 6.848, 9.734], [3.358, 4.165, 8.645], [4.925, 0.256, 5.807], [8.503, 8.028, 10.597], [9.61, 0.079, 6.234], [5.833, 0.377, 8.274], [3.718, 2.088, 11.627], [0.012, 7.313, 8.926], [5.95, 8.423, 5.478], [5.747, 9.278, 8.544], [8.63, 2.43, 10.079], [0.474, 0.741, 18.737], [7.364, 8.308, 6.322], [8.343, 0.561, 12.376], [2.105, 6.207, 7.893], [2.517, 5.43, 13.527], [8.967, 1.576, 6.056], [9.904, 3.33, 14.375], [4.511, 8.769, 7.599], [5.357, 8.671, 10.027], [7.072, 8.589, 7.905], [4.584, 9.181, 6.004], [10.012, 3.255, 10.171], [1.433, 1.645, 14.09], [1.116, 0.447, 8.355], [5.212, 2.521, 12.115], [8.209, 4.13, 6.746], [3.106, 8.949, 5.327], [10.372, 0.122, 21.005], [3.362, 0.51, 11.853], [8.784, 1.012, 10.897], [7.623, 9.642, 12.404], [8.014, 2.541, 6.978], [8.266, 6.064, 8.646], [8.282, 8.116, 12.222], [0.682, 6.831, 7.521], [0.907, 7.991, 6.443], [2.813, 8.656, 10.797], [7.051, 5.824, 13.817], [1.533, 2.036, 8.34], [4.19, 9.077, 16.144], [8.243, 2.182, 8.55], [1.499, 5.056, 10.21], [2.145, 10.183, 7.362], [6.48, 2.259, 6.57], [2.197, 10.075, 11.193], [10.131, 0.107, 7.792], [10.202, 5.732, 6.865], [2.743, 3.052, 12.453], [7.892, 6.78, 6.153], [8.597, 5.654, 7.097], [3.987, 2.076, 7.38], [8.492, 9.428, 5.914], [9.545, 5.751, 10.846], [0.13, 4.576, 10.892], [3.812, 6.431, 9.887], [7.419, 3.192, 10.849], [5.31, 1.259, 7.011], [0.48, 10.253, 5.356], [3.622, 2.115, 10.018], [3.064, 2.584, 8.578], [1.35, 0.047, 9.899], [5.499, 10.012, 16.114], [2.675, 5.5, 9.213], [4.16, 7.763, 10.742], [0.694, 0.27, 13.692], [6.908, 2.594, 20.177], [3.507, 6.021, 15.998], [1.952, 9.282, 22.86], [0.016, 9.145, 17.367], [3.378, 2.77, 18.541], [5.389, 9.249, 19.597], [8.951, 9.282, 22.858], [2.248, 6.001, 20.187], [1.859, 0.731, 20.485], [3.703, 8.956, 24.672], [3.871, 5.119, 21.048], [2.104, 7.09, 18.444], [9.743, 3.179, 20.175], [1.948, 1.309, 22.658], [1.105, 0.281, 16.807], [8.163, 0.168, 15.932], [3.678, 10.475, 21.142], [5.451, 4.03, 22.858], [6.159, 1.037, 18.255], [8.952, 4.034, 22.862], [5.613, 4.313, 20.265], [10.181, 1.8, 16.418], [3.701, 1.263, 24.612], [0.2, 6.515, 24.623], [3.703, 10.395, 23.142], [7.307, 5.204, 21.065], [7.202, 6.514, 24.618], [1.953, 4.034, 22.857], [1.603, 9.272, 19.778], [7.406, 8.201, 17.111], [0.751, 6.744, 16.003], [5.442, 7.629, 20.779], [0.204, 3.704, 24.671], [7.146, 0.145, 21.09], [5.451, 7.809, 24.248], [0.201, 10.397, 23.143], [8.664, 1.336, 20.406], [7.2, 3.704, 24.673], [0.44, 5.455, 20.863], [0.201, 8.957, 24.671], [8.949, 1.31, 22.662], [3.539, 7.67, 20.561], [5.378, 0.849, 20.309], [5.657, 6.292, 19.409], [8.807, 2.044, 18.365], [9.068, 5.352, 19.991], [7.099, 2.915, 17.934], [8.951, 7.81, 24.249], [8.953, 6.561, 22.664], [3.703, 6.514, 24.62], [5.451, 2.558, 24.248], [5.449, 1.309, 22.662], [0.201, 1.264, 24.615], [10.088, 9.08, 19.266], [7.2, 8.955, 24.673], [2.752, 4.718, 18.589], [5.449, 6.557, 22.665], [0.655, 9.879, 15.012], [8.952, 2.558, 24.247], [1.951, 7.811, 24.252], [0.221, 4.586, 17.946], [7.894, 6.088, 15.149], [0.202, 5.149, 23.149], [5.452, 9.28, 22.856], [3.702, 5.147, 23.147], [7.202, 1.263, 24.619], [3.37, 8.941, 18.877], [7.202, 5.146, 23.146], [1.95, 6.561, 22.667], [1.952, 2.559, 24.244], [7.203, 10.397, 23.145], [3.701, 3.705, 24.672], [9.573, 0.695, 13.488], [1.436, 3.629, 13.805], [3.434, 0.656, 18.917], [9.456, 7.989, 15.477], [0.351, 4.309, 12.434], [7.11, 10.033, 17.299], [7.484, 1.781, 13.118], [7.779, 4.757, 18.438], [0.178, 2.773, 18.434], [3.81, 6.616, 14.025], [7.467, 2.96, 15.946], [1.929, 2.213, 17.28], [6.091, 6.197, 17.052], [1.692, 4.17, 15.586], [4.517, 8.021, 17.35], [3.746, 8.415, 14.736], [8.37, 10.126, 18.932], [1.71, 2.658, 19.794], [9.318, 7.262, 19.51], [1.865, 5.652, 16.907], [5.242, 3.821, 18.19], [8.868, 2.053, 15.116], [2.874, 9.774, 16.832], [4.369, 2.632, 20.34], [5.514, 5.91, 14.436], [9.526, 8.07, 13.198]]}, "structure_after_r2SCAN": {"cell_angstrom": [10.5, 10.5, 30.0], "elements": "Si O O O O Si Si O O O Si O Si O O Si Si O Si Si O O O O O O O Si O O Si O O O O O O O Si O Si Si O O Si O Si O O O O Si O O O O Si O O O Si O O Si O O Si O O Si Si Si O O O O Hf O O Hf Hf O O O O O Hf O O O O O Hf O O O Hf O O O O O O Hf O O Hf Hf Hf O O O O O Hf O O Hf Hf Hf O O Hf O O Hf O O O O Hf Hf O O Hf O Hf O Hf Hf O Hf Hf O O Ta O Pm O Ta O O Ta Ta O O Pm O O O O O O Ta O Ta O O O O", "tags": "11111010010010001101010101001101001111001001101010010010000111100101101111211121121112111212112221221111212212122111111222222121212211222212222211111111111111111111111111", "positions_angstrom": [[6.722, 2.949, 12.279], [7.149, 6.882, 12.628], [4.353, 7.212, 12.248], [1.096, 9.782, 12.309], [6.966, 4.263, 13.145], [1.683, 9.349, 6.05], [9.188, 6.825, 9.74], [3.358, 4.165, 8.645], [4.925, 0.256, 5.807], [8.489, 7.986, 10.602], [9.61, 0.079, 6.234], [5.833, 0.377, 8.274], [3.735, 1.99, 11.608], [0.012, 7.313, 8.926], [5.95, 8.423, 5.478], [5.747, 9.278, 8.544], [8.651, 2.416, 10.07], [0.504, 0.486, 18.645], [7.364, 8.308, 6.322], [8.329, 0.482, 12.312], [2.105, 6.207, 7.893], [2.449, 5.33, 13.478], [8.967, 1.576, 6.056], [9.914, 3.168, 14.36], [4.511, 8.769, 7.599], [5.376, 8.653, 10.023], [7.072, 8.589, 7.905], [4.584, 9.181, 6.004], [10.023, 3.259, 10.111], [1.399, 1.455, 13.987], [1.116, 0.447, 8.355], [5.244, 2.38, 12.076], [8.209, 4.13, 6.746], [3.106, 8.949, 5.327], [10.416, -0.137, 20.91], [3.35, 0.418, 11.807], [8.82, 0.988, 10.866], [7.547, 9.599, 12.318], [8.014, 2.541, 6.978], [8.266, 6.064, 8.646], [8.205, 8.067, 12.215], [0.682, 6.831, 7.521], [0.907, 7.991, 6.443], [2.822, 8.599, 10.675], [6.99, 5.757, 13.788], [1.533, 2.036, 8.34], [4.22, 8.883, 16.076], [8.243, 2.182, 8.55], [1.514, 5.061, 10.229], [2.145, 10.183, 7.362], [6.48, 2.259, 6.57], [2.191, 9.985, 11.142], [10.131, 0.107, 7.792], [10.202, 5.732, 6.865], [2.789, 2.949, 12.467], [7.892, 6.78, 6.153], [8.597, 5.654, 7.097], [3.987, 2.076, 7.38], [8.492, 9.428, 5.914], [9.573, 5.737, 10.857], [0.144, 4.549, 10.889], [3.859, 6.396, 9.841], [7.441, 3.161, 10.85], [5.31, 1.259, 7.011], [0.48, 10.253, 5.356], [3.617, 2.083, 10.006], [3.064, 2.584, 8.578], [1.33, 0.032, 9.891], [5.539, 9.801, 16.044], [2.675, 5.5, 9.213], [4.179, 7.722, 10.712], [0.67, 0.071, 13.621], [6.941, 2.358, 20.082], [3.403, 5.92, 15.905], [1.997, 9.016, 22.763], [0.03, 8.894, 17.268], [3.404, 2.547, 18.433], [5.441, 9.003, 19.514], [8.996, 9.016, 22.761], [2.284, 5.754, 20.104], [1.897, 0.491, 20.397], [3.748, 8.69, 24.575], [3.918, 4.885, 20.948], [2.069, 6.851, 18.362], [9.768, 2.926, 20.088], [1.993, 1.044, 22.561], [1.128, 0.04, 16.72], [8.22, -0.079, 15.848], [3.714, 10.209, 21.042], [5.496, 3.765, 22.761], [6.2, 0.803, 18.174], [8.997, 3.768, 22.764], [5.655, 4.091, 20.159], [10.208, 1.578, 16.365], [3.746, 0.997, 24.515], [0.246, 6.249, 24.526], [3.748, 10.129, 23.045], [7.358, 4.954, 20.959], [7.247, 6.248, 24.521], [1.998, 3.768, 22.76], [1.654, 9.037, 19.678], [7.452, 7.976, 17.052], [0.578, 6.431, 15.96], [5.478, 7.388, 20.704], [0.249, 3.438, 24.574], [7.182, -0.103, 20.996], [5.496, 7.544, 24.151], [0.246, 10.131, 23.046], [8.698, 1.077, 20.321], [7.245, 3.438, 24.576], [0.483, 5.191, 20.782], [0.246, 8.692, 24.574], [8.994, 1.044, 22.564], [3.58, 7.42, 20.445], [5.412, 0.619, 20.221], [5.709, 6.08, 19.308], [8.819, 1.805, 18.282], [9.126, 5.086, 19.879], [7.123, 2.698, 17.859], [8.996, 7.544, 24.152], [8.998, 6.296, 22.567], [3.748, 6.248, 24.523], [5.496, 2.293, 24.151], [5.494, 1.043, 22.565], [0.246, 0.998, 24.518], [10.147, 8.826, 19.173], [7.245, 8.689, 24.576], [2.764, 4.485, 18.497], [5.494, 6.291, 22.568], [0.64, 9.658, 14.927], [8.997, 2.293, 24.15], [1.996, 7.545, 24.155], [0.224, 4.332, 17.893], [7.855, 6.011, 15.109], [0.247, 4.883, 23.052], [5.498, 9.015, 22.759], [3.748, 4.882, 23.05], [7.247, 0.997, 24.522], [3.431, 8.736, 18.809], [7.247, 4.88, 23.049], [1.995, 6.296, 22.57], [1.997, 2.293, 24.147], [7.248, 10.131, 23.048], [3.746, 3.439, 24.575], [9.557, 0.523, 13.42], [1.426, 3.465, 13.777], [3.498, 0.427, 18.837], [9.426, 7.816, 15.458], [0.334, 4.171, 12.407], [7.157, 9.819, 17.232], [7.514, 1.708, 13.081], [7.79, 4.556, 18.319], [0.196, 2.508, 18.344], [3.752, 6.5, 13.976], [7.488, 2.716, 15.875], [1.97, 1.94, 17.187], [6.157, 6.039, 17.012], [1.766, 3.937, 15.541], [4.566, 7.794, 17.253], [3.711, 8.309, 14.656], [8.425, 9.881, 18.846], [1.743, 2.401, 19.691], [9.388, 7.002, 19.419], [1.819, 5.48, 16.861], [5.274, 3.613, 18.077], [8.902, 1.845, 15.057], [2.905, 9.554, 16.788], [4.409, 2.406, 20.221], [5.468, 5.823, 14.435], [9.414, 8.035, 13.228]]}, "notes_on_the_results": {"known_limit": "Where our DFT code holds a lanthanide's 4f shell in the core, it uses pslibrary's PAW files with an added f projector. That projector was set by agreement with VASP, so a repeat in VASP isn't wholly independent. "}, "run_times": ["melt and quench of 2 cells with the learned potential PET-MAD, 64 runs (170 atoms): 2,063 to 6,745 s each on 4 vCPUs (AMD EPYC, Intel Xeon).", "r²SCAN relaxation in our DFT code, 128 runs (170 atoms): 132 to 729 s each on 16 vCPUs (AMD EPYC, Intel Xeon).", "HSE06 single point in our DFT code, 4 runs (170 atoms): 686 to 1,830 s each on 16 vCPUs (AMD EPYC, Intel Xeon)."]}